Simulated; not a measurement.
{"formula": "MgSiO3", "space_group": "Pnma", "property": "point defect", "of": {"defect": "Al on Si's site"}, "method": {"name": "r²SCAN supercell at one k-point, searched from several starting structures in PBEsol, relaxed in VASP, given its energies by single points in our DFT code, corrected for its size, and set against HSE06's band edges", "program": "VASP 6.6.1 for the supercells' structures, with our DFT code for their energies, our DFT code for the band edges and the permittivity, and pydefect 0.10.1 for the correction", "known_error": "Twenty-four acceptors' levels were 0.26 eV from measured ones on average, and mostly too deep, and localised holes were up to 0.8 eV too deep; formation energies were 0.5 eV off for Schottky and Frenkel pairs, nearly all in halides, and a like calculation of neutral oxygen vacancies was 0.8 eV off. All those tests but the oxygen vacancies' had VASP's energies for the supercells, and not our DFT code's. The cells weren't relaxed again in our DFT code, which would usually change the energies only slightly. A capture's relaxation and emission peak are more sensitive to that."}, "notes": ["Charges from +1 to −1 were calculated, in a supercell of 80 atoms whose images lie 9.5 Å apart. There, at one mean-value k-point, away from Γ, VASP relaxed nine defect structures with PBEsol, and then, with r²SCAN, the best at each charge that the defect held. A relaxation stops, often at its first step in the second functional, once it is predicted to gain under 4 meV more in the first or 8 meV in the second, and that gain is counted. One that runs out of steps may have up to 50 meV left. The size correction (after Kumagai and Oba) uses a static permittivity of 13 to 24 by axis.", "The remaining notes are on the crystal's structure and ground state.", "The measured crystal that matches it was made under high pressure, and may be only metastable at normal pressure.", "A real form can lie above another if it is made at high pressure or temperature. DFT can also misrank two forms, as r²SCAN puts rutile above anatase, and hcp Co above bcc.", "The gap in r²SCAN is typically 20 to 30% too narrow, by our tests."], "caution": "Some of these results are doubtful; see the notes after them.", "structure": {"cell": {"a": 4.933, "b": 6.899, "c": 4.774}, "sites": [["Mg", "4c", 0.0576, 0.25, 0.4849], ["Si", "4a", 0, 0, 0], ["O", "4c", 0.466, 0.25, 0.6034], ["O", "8d", 0.2015, 0.5534, 0.6965]], "relaxed_in": "r²SCAN", "starting_structure": "a measured one from the Crystallography Open Database"}, "values": {"host_band_gap_eV": 7.93, "stable_charges": [0, -1], "further_charges_may_be_stable": true, "transition_levels": [{"charges": "0/-1", "above_valence_band_eV": 1.31, "below_conduction_band_eV": 6.63, "kind": "hole localised at the defect"}], "formation_energy_with_fermi_level_at_valence_band_top_eV": {"+1": null, "0": 1.03, "-1": 2.33}, "formation_energy_with_fermi_level_in_mid_gap_eV": -1.63, "growth_for_these_energies": {"favours_the_defect": "most", "chemical_potentials_from_elements_at_0_K_eV": {"Al": -6.67, "Si": -6.86}, "in_equilibrium_with": ["the phases into which the crystal would decompose, in its place", "O₂ gas at 1000 K and 1 bar", "solid SiO₂ from the Materials Project", "solid Mg₂SiO₄ from the Materials Project", "solid Mg₂Al₄Si₅O₁₈ from the Materials Project"]}, "unpaired_electrons": {"0": 1, "-1": 0}, "capture_of_a_carrier": {"charge_before": 0, "captures": "electron", "zero_phonon_line_eV": 6.63, "relaxation_energy_eV": 1.41, "mean_phonon_energy_meV": 80, "huang_rhys_factor": 17.7, "classical_barrier_to_nonradiative_capture_eV": 4.81, "emission_peak_if_radiative_eV": 5.21, "emission_width_at_300_K_eV": 0.83}}, "ground_state": {"method": "r²SCAN", "program": "our DFT code", "energy_above_hull_meV_per_atom": 201, "magnetic_order": "none"}, "notes_on_the_results": {"notes": ["Aligned by the mean electrostatic potential, HSE06's valence-band top lies 0.93 eV below r²SCAN's, and its conduction-band bottom 0.14 eV above r²SCAN's, whose gap is 6.87 eV with the supercell's settings. Unless it is said below, a deep level stays put while those edges move, so its depth changes by that edge's shift.", "The formation energies and levels are from single points in our DFT code with r²SCAN, at the same k-point, on the structures that VASP relaxed: the perfect cell's and the defect's at charges of +1 and −1, and also as the trapped hole distorts it. The elements' energies are our DFT code's too, as the chemical potentials are. The structures, the spins, the orbitals that decide which states count and the relaxation that follows a capture are VASP's. So are r²SCAN's own gap and band edges above, and the energy by which the perfect crystal traps a carrier, which therefore compares only roughly with the energies here.", "At the level (0/−1) the hole is localised on a single O (one with 1 Al, 3 Mg and 1 Si neighbours). Its energy is taken from the orbital that it empties, in the distorted cell with that orbital filled, since r²SCAN would spread it out, and moves with the valence-band top from r²SCAN to HSE06. It isn't known whether the defect can turn positive, since no starting structure put a second hole into the first one's distortion.", "At a charge of −1, it has 6 O at 1.87 Å, where Si had 6 O at 1.79 Å. At a charge of 0 the defect has the localised hole. 67% of its orbital is on one O, with 10% on another O nearby. The first O's bond to Si, of 1.73 Å, lengthens by 0.08 Å, its bond to Al, of 1.86 Å, lengthens by 0.11 Å, and its 3 bonds to Mg, of 2.02 to 2.40 Å, lengthen by between 0.04 and 0.17 Å.", "At a charge of +1 it or the atoms near it can rearrange, but the best such structure that was found didn't come out stable: it has 6 O at 1.75 to 1.96 Å, where Si had 6 O at 1.79 Å, and one O atom has moved 0.9 Å off its site, and two O have formed a bond of 1.56 Å.", "These energies put the crystal 194 meV per atom above its competing phases of other formulas, so it is taken as level with them, which narrows the chemical potentials' range or fixes them.", "At a charge of 0 the defect can capture an electron from the conduction-band bottom, which frees 6.63 eV. The atoms then move, by 1.6 amu^½ Å in mass-weighted distance, and give 1.41 eV to phonons, so the emission peaks at 5.21 eV. Of that relaxation, 0.52 eV is the correction for the cell's size, mostly for the ions' polarisation beyond it. The motion and its forces are only those within the cell. By the forces that set off that motion, the phonons' mean energy is 80 meV, and so the Huang–Rhys factor is 18. That makes the band 0.79 eV wide at half its height in the cold, and 0.83 eV at 300 K. The two states' parabolas cross 4.8 eV up, which is the classical barrier to capture without light. Any error in HSE06's gap passes into these energies. Stiff modes rule the phonons' mean energy, so the Huang–Rhys factor is a lower bound. In our tests in GaN, this method's emission peaks were 0.15 to 0.9 eV too low.", "By this method a hole also traps itself in the perfect crystal, by 0.83 eV, so no more than the rest of its depth binds it to the defect.", "O₂ is taken as no richer than at 1000 K and 1 bar, and all else is at 0 K. With the Fermi level less than 5.60 eV below the conduction-band bottom its energy is below zero, so it would form until it had pushed the Fermi level back. No growth is in equilibrium with so unstable a crystal. Its own atoms' chemical potentials are on average 0.19 eV higher than those that are used, and one element's may be many times that, which would shift the formation energies, but not the levels.", "Only the nearest neighbours are listed, so longer bonds may be left out. HSE06 often makes so wide a gap too narrow, by a few tenths of an eV or, in the widest, by over 2 eV, so levels may lie further from one edge or both than is given, and one just inside the true gap may be missed. The edges' error also passes into the formation energies of charged states, and of those with a shallow or localised carrier.", "With two or more holes, this defect may have a lower structure than the search found, since two O atoms can then bond, and not every pair was tried. So the values that this is likeliest to change aren't given, and the others are for the structures that were found.", "The remaining notes are on the crystal's structure and ground state.", "The crystal lies 201 meV per atom above another structure of this formula, a measured one (COD 1548551) in space group P2_1/c."]}, "run_times": {"this_property": ["Our DFT code, r²SCAN single point (20 atoms, 72 k-points): 11 s on 4 vCPUs (Intel Xeon).", "Our DFT code, HSE06 single point with band energies (20 atoms, 32 k-points, bands at 1 k-point): 34 s on 16 vCPUs (Intel Xeon).", "Our DFT code, r²SCAN single point with band energies (20 atoms, 108 k-points, bands at 4 k-points): 12 s on 4 vCPUs (Intel Xeon).", "Our DFT code, r²SCAN DFPT Γ-point phonons, permittivity and Born charges with their ground state (20 atoms, 72 k-points, further k-points of its own for the field's response): 28 s on 16 vCPUs (AMD EPYC).", "pydefect, finite-size charge corrections, 13 runs: 2 to 4 s each on 4 vCPUs, summing to 28 s.", "Our DFT code, r²SCAN single point, 4 runs (80 atoms, 1 k-point): from 16 s to 20 s (both of those: charged cell) on 4 vCPUs (Intel Xeon), summing to 71 s.", "Our DFT code, r²SCAN single point with band energies (20 atoms, 108 k-points, bands at 14 k-points): 15 s on 4 vCPUs (Intel Xeon).", "Its runs, timed or not, include those on the perfect crystal, and any on an element, but not those behind its hull of competing phases."]}}